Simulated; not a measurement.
{"formula": "SrCaNi2In4", "space_group": "Amm2", "property": "phonon-limited electrical resistivity", "method": {"name": "Harmonic phonons and their coupling to the electrons by linear response in r²SCAN, without spin–orbit coupling, and then the Boltzmann equation, whose result our own script scales to the converged plasma energy", "program": "dft", "known_error": "In our tests it gave 0.35 to 1.6 times the measured resistivities of 37 compounds, and typically 0.85 times."}, "notes": ["Sr and Ca are ordered here on sites with like surroundings, over which a real sample may mix them at random. The resistivity is the ordered model's. Scattering by disorder is left out, and can far outweigh the phonons', so the disordered alloy's may be many times higher.", "The mesh of phonons stands for a supercell 13 Å wide. The electrons' smearing of 0.4 eV, with which the phonons were calculated, can hide a weak charge-density wave. For the sums over the Fermi surface, the phonons and their coupling were interpolated onto a much denser mesh.", "The resistivity that is given without an axis is the inverse of the conductivity's mean over directions, the mean free path is a mean too, and the plasma energy a root mean square.", "In our tests on 20 superconductors, λ in r²SCAN was typically 1.5 times the value inferred from experiment."], "caution": "Some of these results are doubtful; see the notes after them.", "structure": {"cell": {"a": 7.631, "b": 4.356, "c": 10.75}, "sites": [["Sr", "2a", 0, 0, 0], ["Ca", "2b", 0.5, 0, 0.1122], ["Ni", "2a", 0, 0, 0.277], ["Ni", "2b", 0.5, 0, 0.8368], ["In", "4c", 0.2002, 0, 0.7122], ["In", "4c", 0.3077, 0, 0.3989]], "relaxed_in": "r²SCAN", "starting_structure": "a calculated one from the Open Quantum Materials Database"}, "values": {"resistivity_300K_microohm_cm": 20, "resistivity_by_axis_300K_microohm_cm": {"a": 14, "b": 19, "c": 32}, "resistivity_rise_300K_percent_per_K": 0.35, "resistivity_77K_microohm_cm": 3.8, "resistivity_of_8nm_wire_along_best_of_three_axes_300K_microohm_cm": 28, "current_weighted_mean_free_path_300K_nm": 9.5, "drude_lifetime_300K_fs": 14, "electronic_thermal_conductivity_by_wiedemann_franz_300K_W_per_m_K": 38, "plasma_energy_eV": 4.2, "plasma_energy_by_axis_eV": {"a": 4.9, "b": 4.2, "c": 3.3}, "root_mean_square_fermi_speed_1e6_m_per_s": 0.58, "states_of_both_spins_at_fermi_level_per_eV_per_atom": 0.44, "electron_phonon_coupling_lambda": 0.29, "transport_electron_phonon_coupling": 0.29, "phonon_energy_below_which_half_of_the_transport_coupling_lies_meV": 12, "phonon_energy_below_which_half_of_the_resistivity_at_77K_lies_meV": 11}, "ground_state": {"method": "r²SCAN", "program": "dft", "energy_above_hull_meV_per_atom": 35, "magnetic_order": "none"}, "notes_on_the_results": {"notes": ["In μΩ cm, the resistivity is 1207 times the transport coupling, λ_tr, over the square of the plasma energy in eV, times 0.98 for how fully 300 K excites the phonons, and times 1.01 for the rest: the current favours the states that scatter least, and the bands change within kT of the Fermi level. The rise with temperature and the value at 77 K are by Ziman's formula, which at 77 K lay 10 to 80% above the full Boltzmann equation in our tests.", "The wire is a square one along a, the best of three directions at right angles, whose walls scatter every electron diffusely. Wires in other directions may differ: in our two tests on cubic metals, they gave up to 7% more in NiAl, and about twice as much in ReO₃.", "The mean free path isn't scaled to the converged plasma energy, and its convergence with the mesh for the Fermi surface wasn't checked. With an eighth of the points on the mesh for the Fermi surface, the resistivity comes out within 1%, and the wire's differs by 1%. The full mesh's density of states is within 3% of the converged one. The phonons' own mesh wasn't refined. At q = (0, 0.5, 0.5), q = (0.5, 0, 0) and q = (0.5, 0, 1) in the reciprocal axes of the cell that is given, where a distortion would double the primitive cell, the phonons are merely interpolated, so an instability there could be missed."]}, "run_times": {"this_property": ["r²SCAN single point, 2 runs (8 atoms): 11 s (72 k-points) and 37 s (540 k-points) on 4 vCPUs (Intel Xeon).", "r²SCAN relaxation, 2 runs (8 atoms): 14 s (240 k-points, 5 steps) and 23 s (540 k-points, 4 steps) on 16 vCPUs (Intel Xeon).", "r²SCAN DFPT electron–phonon coupling with its ground state, Boltzmann resistivity and Eliashberg equations (8 atoms, 324 k-points, 12-point q-mesh, 6,144-point fine k- and q-mesh): 70 min on 60 vCPUs (Intel Xeon).", "Together these used 71 vCPU-hours."]}}